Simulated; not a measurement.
{"formula": "NaAgCl5", "space_group": "C2/c", "property": "orbital make-up of the electronic states", "method": {"name": "r²SCAN+rVV10, with Löwdin's projections of the states", "program": "our DFT code", "known_error": "In our tests on 61 crystals, our DFT code and VASP agreed within 0.05 eV on a centre and 1 point on a share nine times in ten, but another choice of orbitals often changes a share by 10 to 60% of itself, and typically moves a centre by 0.1 eV, or by 0.3 for an early metal's d and 0.7 for a metal's p."}, "notes": ["Our DFT code projects the states on free atoms' orbitals, made orthogonal by Löwdin's method, and our own script averages over energy, so counts and shares are approximate.", "A shell's centre is the mean energy of the middle 80% of its filled states, over all its element's atoms, and its marks are the means around their 10% and 90% points. Its count includes its share of the bonds, so a formally empty shell has one too.", "Energies are from the Fermi level, and states are counted down to −12 eV, or −17 for Cl 3p. A shell may have gaps between its marks, so its centre is a mean and needn't be a level. Weight in a distant band can pull a mark far out, and the centre too.", "Densities of states are of both spins, and are converged to about 5%, except beside narrow peaks and in dips. Those at the Fermi level are averaged over about 0.1 eV, so beside a steep edge they take in its tail.", "The rest of the states lies in shells that aren't named, such as most elements' outer s, or in no orbital, as between the atoms. Most metals' empty p shells aren't projected on, so their neighbours' counts and shares take in part of that weight."], "caution": "The crystal's structure or ground state is in some doubt; see the notes after the results.", "structure": {"cell": {"a": 9.877, "b": 12.016, "c": 7.554, "beta": 114.98}, "sites": [["Na", "4e", 0, 0.052, 0.25], ["Ag", "4c", 0.25, 0.25, 0], ["Cl", "4e", 0, 0.7123, 0.25], ["Cl", "8f", 0.1803, 0.069, 0.0617], ["Cl", "8f", 0.2544, 0.169, 0.5429]], "relaxed_in": "r²SCAN+rVV10", "starting_structure": "a calculated one from the Alexandria database"}, "values": {"filled_shells": {"Ag 4d": {"electrons_per_atom": 9.5, "centre_eV": -3.7, "lower_mark_eV": -5.1, "upper_mark_eV": -1.7}, "Cl 3p": {"electrons_per_atom": 5.3, "centre_eV": -2.74, "lower_mark_eV": -5.4, "upper_mark_eV": -1.3}}, "states_at_the_fermi_level_per_eV_per_atom": 0.097, "mean_states_per_eV_per_atom_in_ranges_from_the_fermi_level": {"−1.5 to 0 eV": 0.56, "−0.3 to 0 eV": 0.12, "0 to 0.3 eV": 0.13, "0 to 1.5 eV": 0.095}, "shares_at_the_fermi_level_percent": {"Cl 3p": 65, "Ag 4d": 31, "the rest": 4}, "states_at_the_fermi_level_per_eV_per_atom_of_its_element": {"Ag 4d": 0.21, "Cl 3p": 0.088}}, "ground_state": {"method": "r²SCAN+rVV10", "program": "our DFT code", "energy_above_hull_meV_per_atom": 83, "magnetic_order": "none"}, "notes_on_the_results": {"notes": ["Within 1.5 eV of the Fermi level the density of states, per eV and atom and averaged over about 0.1 eV, is highest (2.17) at the lower end of that range. Within 1.5 eV of the Fermi level it is lowest (0.000) at +1.35 eV.", "The remaining notes are on the crystal's structure and ground state.", "The crystal's relaxation moved far from the starting structure.", "Started from a learned potential's guess instead, DFT relaxes the crystal into another form, with space group C2/c and 26.43 Å³ per atom, which is 14 meV per atom lower.", "Another structure of this formula, one from Alexandria in space group C2/c too but with its atoms arranged differently, lies 14 meV per atom below the crystal.", "The ground state's bands, in r²SCAN+rVV10, touch or overlap only slightly, and that functional can close a real gap."]}, "run_times": {"this_property": ["Our DFT code, r²SCAN+rVV10 single point with density of states (14 atoms, 5×5×5 k-mesh, 810-point k-mesh for the density of states): 54 s on 16 vCPUs (Intel Xeon)."]}}